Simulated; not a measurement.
{"formula": "Mo5Cr3", "space_group": "Cmmm", "property": "electric field gradients and quadrupole couplings", "method": {"name": "r²SCAN", "program": "dft", "known_error": "In our tests on 74 crystals, none a known magnet or with a U, 83 quadrupole couplings lay typically 10% from the measured ones, but small ones can be far off, and in four salts with nearly degenerate d orbitals Fe's Mössbauer splittings were mostly 1.6 to 3 times too large."}, "notes": ["The gradients are for atoms at rest. Vzz is the tensor's principal value of largest size. A coupling is the size of eQVzz/h, for the isotope's tabulated quadrupole moment Q (Stone, IAEA, INDC(NDS)-0833, 2021). A site's number counts its element's sites in the structure's order.", "The gradients are those of the magnetic state, whose order, uneven filling of the orbitals or slight distortion can give a site a gradient or an asymmetry that the structure's symmetry forbids. Where it makes a site's atoms differ, the largest is given. An NQR line leaves out the hyperfine field of that order, which would split it.", "The remaining notes are on the crystal's structure and ground state.", "r²SCAN puts the magnetic metals Cr, Fe and Co too low in energy beside many of their compounds, so one that has been made can seem unstable, most of all where that element is among its competing phases.", "r²SCAN can give a metal moments that are too large, or that the real one lacks, and can choose the wrong order."], "caution": "Some of these results are doubtful; see the notes after them.", "structure": {"cell": {"a": 6.113, "b": 8.643, "c": 4.314}, "sites": [["Mo", "2a", 0, 0, 0], ["Mo", "4e", 0.25, 0.25, 0], ["Mo", "4h", 0.2545, 0, 0.5], ["Cr", "2b", 0.5, 0, 0], ["Cr", "4j", 0, 0.253, 0.5]], "relaxed_in": "r²SCAN", "starting_structure": "a calculated one from the Alexandria database"}, "values": {"sites": {"Mo1": {"Vzz_1e21_V_per_m2": null}, "Mo2": {"Vzz_1e21_V_per_m2": null}, "Mo3": {"Vzz_1e21_V_per_m2": null}, "Cr1": {"Vzz_1e21_V_per_m2": -0.97, "asymmetry": 0.07, "Vzz_axis": "along a", "isotope": "53Cr", "quadrupole_coupling_size_MHz": 3.52, "highest_NQR_line_MHz": 1.76}, "Cr2": {"Vzz_1e21_V_per_m2": 0.48, "asymmetry": 0.08, "Vzz_axis": "along a", "isotope": "53Cr", "quadrupole_coupling_size_MHz": 1.73, "highest_NQR_line_MHz": 0.868}}}, "ground_state": {"method": "r²SCAN", "program": "dft", "energy_above_hull_meV_per_atom": 157, "magnetic_order": "ferrimagnetic"}, "notes_on_the_results": {"notes": ["In 10²¹ V/m², Vzz comes out as +0.08 (asymmetry 0.95) at Mo1, +0.23 (asymmetry 0.86) at Mo2 and −0.15 (asymmetry 0.68) at Mo3. That isn't given as a value, since it changes much with the k-points.", "By Löwdin's projections, Cr1's d orbitals hold 5.13 electrons, and dxy + dx²−y² − (dxz + dyz)/2 − dz² is −0.04, with z along the axis of Vzz; Cr2's d orbitals hold 5.13 electrons, and dxy + dx²−y² − (dxz + dyz)/2 − dz² is +0.02, with z along the axis of Vzz. These counts move charge from anions to cations, so they compare only between sites with like neighbours, and to about 0.03 electron. A positive imbalance makes Vzz more positive, but uneven p orbitals, which aren't counted, often outweigh it.", "Where the asymmetry is near 1, Vzz's sign and axis say little."]}, "run_times": {"this_property": ["r²SCAN single point with electric field gradients, 2 runs (8 atoms, spin-polarised): 64 s (1,728 k-points) and 2.1 min (3,600 k-points) on 16 vCPUs (AMD EPYC).", "r²SCAN single point (8 atoms, 768 k-points, spin-polarised): 51 s on 16 vCPUs (AMD EPYC).", "Together these used 65 vCPU-minutes."]}}